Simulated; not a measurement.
{"formula": "TaMn2Pt8", "space_group": "C2/m", "property": "Bader charges", "method": {"name": "r²SCAN, with Bader's analysis of the density", "program": "our DFT code", "known_error": "In our tests on over 100 crystals, our DFT code's and VASP's mean charges of an element differed by 0.01 e in the median, and by about 0.3 e at most, in perchlorates, where our DFT code's match a calculation with all the electrons."}, "notes": ["Sites are numbered by element in the order of the structure's list, and are given only where an element's atoms differ by 0.05 e or more.", "A Bader charge is not an oxidation state: in a salt it's usually smaller, and in an alloy it also counts how the atoms share the space.", "Our own script averages the atoms' charges, and gives any maximum of the density on a bond between two like atoms of a non-metal or metalloid to those atoms.", "Electrons between the atoms, as in an electride, count as an atom's unless the density has a maximum there.", "The values leave out spin–orbit coupling.", "The remaining notes are on the crystal's structure and ground state.", "r²SCAN can give a metal moments that are too large, or that the real one lacks, and can choose the wrong order."], "values": {"mean_charges_e": {"Ta": 1.87, "Mn": 1.03, "Pt": -0.49}, "charges_of_unlike_sites_e": {"Pt1": -0.53, "Pt2": -0.46, "Pt3": -0.56, "Pt4": -0.42}, "mean_basin_volumes_Å3": {"Ta": 11.5, "Mn": 10.1, "Pt": 17.0}}, "structure": {"cell": {"a": 14.098, "b": 3.965, "c": 6.258, "beta": 106.39}, "sites": [["Ta", "2a", 0, 0, 0], ["Mn", "4i", 0.2765, 0, 0.3614], ["Pt", "4i", 0.0954, 0, 0.4479], ["Pt", "4i", 0.1819, 0, 0.9187], ["Pt", "4i", 0.3634, 0, 0.8168], ["Pt", "4i", 0.4537, 0, 0.2743]], "relaxed_in": "r²SCAN", "starting_structure": "a calculated one from the Alexandria database"}, "ground_state": {"method": "r²SCAN", "program": "our DFT code", "energy_above_hull_meV_per_atom": 90, "magnetic_order": "antiferromagnetic"}, "run_times": {"this_property": ["Our DFT code, r²SCAN single point with Bader charges (22 atoms, 320 k-points, spin-polarised): 4.0 min on 16 vCPUs (Intel Xeon)."]}}